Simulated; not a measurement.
{"formula": "YFeCrO5", "space_group": "P2_1/c", "property": "band gap", "method": {"name": "HSE06, without phonons or spin–orbit coupling", "program": "dft", "known_error": "In our tests on 44 magnetic insulators of 3d metals, HSE06 missed the measured gap, mostly an edge of absorption, by 0.7 eV on average, and was usually too wide."}, "notes": ["The least direct gap is taken within one spin.", "HSE06 can hold up moments and open a false gap in a compound that is really a metal, as many with one d electron or a mixed valence are.", "Coordinates of k are in the reciprocal axes of the conventional cell.", "The remaining notes are on the crystal's structure and ground state.", "r²SCAN+U can choose the wrong magnetic order, or give one to a crystal that really has none.", "With a U, an order of the d orbitals can distort a crystal far more than it really does."], "structure": {"cell": {"a": 5.745, "b": 7.3, "c": 8.514, "beta": 90.14}, "sites": [["Y", "4e", 0.0028, 0.134, 0.1687], ["Fe", "4e", 0.4955, 0.1101, 0.8543], ["Cr", "4e", 0.2499, 0.5023, 0.9968], ["O", "4e", 0.0096, 0.1615, 0.4427], ["O", "4e", 0.2384, 0.1048, 0.7039], ["O", "4e", 0.2454, 0.6103, 0.8004], ["O", "4e", 0.2665, 0.5013, 0.5024], ["O", "4e", 0.494, 0.648, 0.0724]], "relaxed_in": "r²SCAN+U (U = 2.5 eV on Fe and 1 eV on Cr)", "starting_structure": "a guess, made by putting other elements into another crystal's structure, and relaxing or resizing it with learned potentials"}, "values": {"band_gap_eV": 1.67, "gap_type": "between opposite spins", "valence_top_at": "zone-boundary point k = (0.5, 0, 0)", "conduction_bottom_at": "zone-boundary point k = (0.5, 0, 0)", "least_direct_gap_eV": 2.33, "least_direct_gap_at": "zone-boundary point k = (0.5, 0, 0)", "sizes_of_the_largest_moments_within_atomic_spheres_μB": {"Fe": 3.87, "Cr": 1.63, "O": 0.23}}, "ground_state": {"method": "r²SCAN+U", "program": "dft", "energy_above_hull_meV_per_atom": 10, "band_gap_eV": 0.43, "magnetic_order": "ferrimagnetic"}, "notes_on_the_results": {"notes": ["The valence top is in the majority spin, and the conduction bottom in the other.", "The remaining notes are on the crystal's structure and ground state.", "The crystal's relaxation began in space group Pbam with 32 atoms in the primitive cell, and didn't keep that symmetry."]}, "run_times": {"this_property": ["HSE06 single point with band energies (32 atoms, 24 k-points, bands at 5 k-points, spin-polarised): 2.0 min on 16 vCPUs (AMD EPYC)."]}}